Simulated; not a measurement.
{"series": "Y through openings in monolayer 1H-MoTe₂", "what_changes": "the opening", "about": "These values are gathered from the members' own records, and the series may have further members that aren't given here. A pair of members is compared in the methods that have both. The methods disagree on it if two put it in opposite orders, each by more than any stated margin, and it's otherwise too close to tell if one is within that margin. Signs are counted likewise. A percentage is null where the mean size is within the margin. Agreement between methods doesn't show that they're right.", "quantities": [{"quantity": "the barrier for one neutral atom to pass through, from where it lands on the upper face (0 where it falls into the opening; a low one can hide a deep trap, as it leaves out the energy to get away), in eV", "methods_and_checks": ["Plane-wave PAW DFT in our DFT code, on a neutral, free-standing sheet. r²SCAN+rVV10 (in TaS₂ and NbS₂, rev-vdW-DF2) relaxed the minima and paths, which the learned potential PET-MAD-S 1.6 proposed, and the other functionals are single points at its structures. The barriers are unchecked, as we found no measured one for a metal's passage through a known opening. Against related measurements, mostly on supported sheets or bulk crystals, r²SCAN+rVV10 missed two of our marks. Taking a top under the free atom's energy plus 0.3 eV as passable, it gave 4 of 5 reported outcomes (3 of them inferred with DFT's help), but not the only one that was blocked, Au at bilayer silica. For K on graphene it gave a binding 46% (0.46 eV) stronger, and a height just over 7% lower, than those on graphite, against marks of 25% and 7%. It met our marks on 6 bond lengths in graphene's holes (1.2% off on average; 4 are EXAFS fits of N-doped carbon powders) and on adatoms' sites and magnetism (5 of 6 right, but not Co's site). The search can miss a lower path or minimum. A second one, with other random starts and twice the effort, moved 5 of 58 random cases' barriers by over 0.1 eV: one down by 0.4 eV (53%), and four up by 8 to 14%. Another learned potential led DFT to a barrier over 0.1 eV lower in 2 of 27 (by 4 to 5%), and to such a deeper minimum in 1 of 28 (by 7% of its binding). Cells about twice as large moved 10 barriers by 0.05 eV on average (1.5% of their mean, but 45% of the smallest), and their binding energies by up to 7%, though the cases that depend most on the k-mesh weren't among them. In 4 cases VASP, on the same structures, differed by up to 0.02 eV in the barrier (at most 8%) and up to 0.13 eV in the binding energy (29% of that one)."], "members": [{"member": "O in place of one Te of the upper face", "note": "A trap lies on the path, out of which the atom has to climb about 3.0 eV in r²SCAN+rVV10, more than the barrier from above. On the way from below the atom meets a trap, out of which it has to climb about 1.0 eV in r²SCAN+rVV10, more than the barrier from that side. In r²SCAN+rVV10 the cell's moment is 1 μB at the upper landing and 3 at the top, so the barrier assumes that the spin changes freely on the way.", "r²SCAN+rVV10": 2.28, "HSE06+rVV10": 2.77, "rev-vdW-DF2": 2.28, "RPBE": 1.73}, {"member": "no defect", "note": "A trap lies on the path, out of which the atom has to climb about 2.2 eV in r²SCAN+rVV10, more than the barrier from above. In r²SCAN+rVV10 the cell's moment is 3 μB at the upper landing and 1 at the top, so the barrier assumes that the spin changes freely on the way.", "r²SCAN+rVV10": 0.87, "HSE06+rVV10": 0.24, "rev-vdW-DF2": 1.07, "RPBE": 1.19}, {"member": "one Mo vacancy", "note": "A trap lies on the path, out of which the atom has to climb about 4.7 eV in r²SCAN+rVV10, more than the barrier from above. In r²SCAN+rVV10 the opening holds the atom 6.9 eV more tightly than the perfect sheet does, so getting away costs more than passing.", "r²SCAN+rVV10": 0.47, "HSE06+rVV10": 0.28, "rev-vdW-DF2": 0.55, "RPBE": 0.55}, {"member": "one Te vacancy in the upper face", "note": "On the way from below the atom meets a trap, out of which it has to climb about 1.0 eV in r²SCAN+rVV10, more than the barrier from that side. The highest hop stays outside the sheet, on one face, so the crossing itself is easier than the barrier.", "r²SCAN+rVV10": 3.88, "HSE06+rVV10": 4.42, "rev-vdW-DF2": 3.73, "RPBE": 3.41}, {"member": "two Te vacancies, one in each face and as close as they can be", "note": "A trap lies on the path, out of which the atom has to climb about 1.1 eV in r²SCAN+rVV10, more than the barrier from above. In r²SCAN+rVV10 the opening holds the atom 3.3 eV more tightly than the perfect sheet does, so getting away costs more than passing.", "r²SCAN+rVV10": 0.89, "HSE06+rVV10": 0.62, "rev-vdW-DF2": 0.93, "RPBE": 0.95}], "agreement": {"margin": 0.1, "all methods": {"on_each_member's_sign": {"agree": 5, "disagree": 0}, "on_each_pair's_order": {"agree": 8, "disagree": 1, "too_close_to_tell": 1}}, "HSE06+rVV10 against r²SCAN+rVV10": {"on_each_member's_sign": {"agree": 5, "disagree": 0}, "on_each_pair's_order": {"agree": 8, "disagree": 0, "too_close_to_tell": 2}, "mean_difference": -0.012, "mean_absolute_difference_as_percent_of_the_mean_size": 25.3, "mean_absolute_difference_in_changes_between_members_as_percent_of_their_mean_size": 37.7}, "rev-vdW-DF2 against r²SCAN+rVV10": {"on_each_member's_sign": {"agree": 5, "disagree": 0}, "on_each_pair's_order": {"agree": 9, "disagree": 0, "too_close_to_tell": 1}, "mean_difference": 0.034, "mean_absolute_difference_as_percent_of_the_mean_size": 5.6, "mean_absolute_difference_in_changes_between_members_as_percent_of_their_mean_size": 9.5}, "RPBE against r²SCAN+rVV10": {"on_each_member's_sign": {"agree": 5, "disagree": 0}, "on_each_pair's_order": {"agree": 9, "disagree": 0, "too_close_to_tell": 1}, "mean_difference": -0.112, "mean_absolute_difference_as_percent_of_the_mean_size": 17.6, "mean_absolute_difference_in_changes_between_members_as_percent_of_their_mean_size": 27.8}}}, {"quantity": "the atom's binding energy in the deepest minimum that was found at the opening with the sheet's atoms in their places, from the free atom (positive where it binds), in eV", "methods_and_checks": ["Plane-wave PAW DFT in our DFT code, on a neutral, free-standing sheet. r²SCAN+rVV10 (in TaS₂ and NbS₂, rev-vdW-DF2) relaxed the minima and paths, which the learned potential PET-MAD-S 1.6 proposed, and the other functionals are single points at its structures. The barriers are unchecked, as we found no measured one for a metal's passage through a known opening. Against related measurements, mostly on supported sheets or bulk crystals, r²SCAN+rVV10 missed two of our marks. Taking a top under the free atom's energy plus 0.3 eV as passable, it gave 4 of 5 reported outcomes (3 of them inferred with DFT's help), but not the only one that was blocked, Au at bilayer silica. For K on graphene it gave a binding 46% (0.46 eV) stronger, and a height just over 7% lower, than those on graphite, against marks of 25% and 7%. It met our marks on 6 bond lengths in graphene's holes (1.2% off on average; 4 are EXAFS fits of N-doped carbon powders) and on adatoms' sites and magnetism (5 of 6 right, but not Co's site). The search can miss a lower path or minimum. A second one, with other random starts and twice the effort, moved 5 of 58 random cases' barriers by over 0.1 eV: one down by 0.4 eV (53%), and four up by 8 to 14%. Another learned potential led DFT to a barrier over 0.1 eV lower in 2 of 27 (by 4 to 5%), and to such a deeper minimum in 1 of 28 (by 7% of its binding). Cells about twice as large moved 10 barriers by 0.05 eV on average (1.5% of their mean, but 45% of the smallest), and their binding energies by up to 7%, though the cases that depend most on the k-mesh weren't among them. In 4 cases VASP, on the same structures, differed by up to 0.02 eV in the barrier (at most 8%) and up to 0.13 eV in the binding energy (29% of that one)."], "members": [{"member": "O in place of one Te of the upper face", "note": "In its deepest minimum the guest has taken the site of one Mo, which it has pushed 2.2 Å away. That minimum still counts, as that atom keeps at least half of its bonds.", "r²SCAN+rVV10": 4.61, "HSE06+rVV10": 5.49, "rev-vdW-DF2": 4.24, "RPBE": 3.35}, {"member": "no defect", "note": "In its deepest minimum the guest has taken the site of one Mo, which it has pushed 2.0 Å away. That minimum still counts, as that atom keeps at least half of its bonds.", "r²SCAN+rVV10": 3.28, "HSE06+rVV10": 3.94, "rev-vdW-DF2": 3.03, "RPBE": 2.2}, {"member": "one Mo vacancy", "r²SCAN+rVV10": 8.93, "HSE06+rVV10": 9.36, "rev-vdW-DF2": 8.43, "RPBE": 7.72}, {"member": "one Te vacancy in the upper face", "r²SCAN+rVV10": 5.93, "HSE06+rVV10": 6.31, "rev-vdW-DF2": 5.61, "RPBE": 4.86}, {"member": "two Te vacancies, one in each face and as close as they can be", "note": "In its deepest minimum the guest has taken the site of one Mo, which it has pushed 2.3 Å away. That minimum still counts, as that atom keeps at least half of its bonds.", "r²SCAN+rVV10": 5.28, "HSE06+rVV10": 6.25, "rev-vdW-DF2": 4.8, "RPBE": 3.96}], "agreement": {"margin": 0.1, "all methods": {"on_each_member's_sign": {"agree": 5, "disagree": 0}, "on_each_pair's_order": {"agree": 9, "disagree": 0, "too_close_to_tell": 1}}, "HSE06+rVV10 against r²SCAN+rVV10": {"on_each_member's_sign": {"agree": 5, "disagree": 0}, "on_each_pair's_order": {"agree": 9, "disagree": 0, "too_close_to_tell": 1}, "mean_difference": 0.664, "mean_absolute_difference_as_percent_of_the_mean_size": 11.8, "mean_absolute_difference_in_changes_between_members_as_percent_of_their_mean_size": 12.9}, "rev-vdW-DF2 against r²SCAN+rVV10": {"on_each_member's_sign": {"agree": 5, "disagree": 0}, "on_each_pair's_order": {"agree": 10, "disagree": 0}, "mean_difference": -0.384, "mean_absolute_difference_as_percent_of_the_mean_size": 6.8, "mean_absolute_difference_in_changes_between_members_as_percent_of_their_mean_size": 5.2}, "RPBE against r²SCAN+rVV10": {"on_each_member's_sign": {"agree": 5, "disagree": 0}, "on_each_pair's_order": {"agree": 10, "disagree": 0}, "mean_difference": -1.19, "mean_absolute_difference_as_percent_of_the_mean_size": 21.2, "mean_absolute_difference_in_changes_between_members_as_percent_of_their_mean_size": 5.4}}}]}